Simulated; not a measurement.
{"formula": "Mo3Cr13", "space_group": "Amm2", "property": "magnetocrystalline anisotropy and orbital moments", "method": {"name": "r²SCAN with spin–orbit coupling, in the projected form, by second variation, summed by tetrahedra, without the spins' canting", "program": "dft", "known_error": "On 20 ferromagnetic metals in our tests, given their measured structures and orders, it had the measured easy direction for 16 and the anisotropy constant within a factor of two for 10, but another order can reverse its sign. r²SCAN has no unique form for spins that can tilt. On 60 random magnets with small cells, in the DFT code but with smearing, older PAW data and coarser k-meshes, the spin–orbit part in its multicollinear form, which we trust less, differed from the projected form's by a median of 21%, and had the other sign for 6."}, "notes": ["The anisotropy is for 0 K, and includes the dipolar energy. We haven't tested the orbital moments against measurements.", "The remaining notes are on the crystal's structure and ground state.", "r²SCAN puts the magnetic metals Cr, Fe and Co too low in energy beside many of their compounds, so one that has been made can seem unstable, most of all where that element is among its competing phases.", "r²SCAN can give a metal moments that are too large, or that the real one lacks, and can choose the wrong order."], "values": {"anisotropy_constant_MJ_per_m3": 0.032, "anisotropy_energy_meV_per_magnetic_atom": 0.0033, "easy_axis": "b", "hard_axis": "c", "direction_is_clear_of_the_k_point_error": false, "orbital_moments_μB": {"spins along b": {"Mo1": -0.007, "Mo2": -0.007, "Cr1": -0.013, "Cr2": -0.013, "Cr3": -0.012, "Cr4": -0.012, "Cr5": -0.012, "Cr6": -0.011, "Cr7": -0.011}, "spins along a": {"Mo1": -0.006, "Mo2": -0.007, "Cr1": -0.011, "Cr2": -0.013, "Cr3": -0.011, "Cr4": -0.011, "Cr5": -0.012, "Cr6": -0.012, "Cr7": -0.012}}}, "structure": {"cell": {"a": 6.009, "b": 8.471, "c": 8.476}, "sites": [["Mo", "2a", 0, 0, 0], ["Mo", "4c", 0.2507, 0, 0.2517], ["Cr", "2a", 0, 0, 0.5018], ["Cr", "2b", 0.5, 0, -0.0009], ["Cr", "2b", 0.5, 0, 0.5027], ["Cr", "4c", 0.2513, 0, 0.7495], ["Cr", "4d", 0, 0.2486, 0.7506], ["Cr", "4e", 0.5, 0.249, 0.7509], ["Cr", "8f", 0.2512, 0.249, 0.5011]], "relaxed_in": "r²SCAN", "starting_structure": "a calculated one from the Alexandria database"}, "ground_state": {"method": "r²SCAN", "program": "dft", "energy_above_hull_meV_per_atom": 85, "magnetic_order": "ferrimagnetic"}, "notes_on_the_results": {"notes": ["In the calculated order, spins are opposed in all of the Cr3–Cr4 pairs at 2.57 Å and in all of the Cr4–Cr6 pairs at 2.58 Å. An element's sites are numbered as they come in the structure. The real crystal's pattern can be another.", "Spin–orbit coupling is added to the collinear state by second variation. In r²SCAN the spin moments within atomic spheres are Mo1 0.91, Mo2 −1.03, Cr1 2.28, Cr2 2.39, Cr3 2.29, Cr4 −2.41, Cr5 2.39, Cr6 2.28, Cr7 −2.48 μB. The magnetic atoms are taken to be those of Cr1, Cr2, Cr3, Cr4, Cr5, Cr6 and Cr7.", "The easiest direction comes out as b. Spins along a cost 0.0033 meV per magnetic atom more, and along c, the hardest, 0.0190. The barrier between the first two is K = 0.0316 MJ/m³, to within about 0.0169 from the k-points and how they are summed. K is too near its error, so which direction is easier isn't settled.", "In meV per magnetic atom, the energy along a less that along b is made of +0.0023 from spin–orbit coupling in second variation with smearing, +0.0004 from removing the smearing and +0.0006 from the dipolar fields between the atoms (without a sample's shape). Half the change in each element's spin–orbit energy is Mo −0.0038, Cr +0.0057. That splits what two elements cause together equally between them, and would add up to the first part if second order were exact.", "Orbital moments are means over a site's atoms, projected on orthogonalised (Löwdin) atomic orbitals, in second variation, and positive where parallel to the atom's spin.", "The dipolar part is summed over the spin density of the run without spin–orbit coupling. It leaves out each atom's field on itself, taking an atom to be all the points that lie nearest to it. With touching spheres as the atoms, it would be +0.0007 meV per magnetic atom, in place of +0.0006.", "In its projected form, r²SCAN sees the spin density only along the direction that is being tested, so a tilt of the spins away from that direction has no exchange field. Symmetry lets the spins cant when they lie along some of these directions. The projected form leaves out the energy of that canting, which can exceed the whole anisotropy, and reverse its sign.", "The finest k-mesh has 1,728 points. The directions' energies are summed on it by tetrahedra, which have no smearing but converge more slowly with the k-mesh. The density, the spin and orbital moments and the elements' shares have a Gaussian smearing of 0.1 eV. The PAW data and the cutoff, of 528 eV, are the defaults of the DFT code."]}, "run_times": {"this_property": ["r²SCAN single point (16 atoms, 216 k-points, spin-polarised): 39 s on 8 vCPUs (Intel Xeon).", "NumPy and SciPy, dipolar sum over the spin density: 5 s on 8 vCPUs (Intel Xeon).", "r²SCAN single point with force-theorem magnetic anisotropy, continued from the converged state (16 atoms, 216 k-points, 1,728-point k-mesh for the non-self-consistent bands, spin-polarised): 8.7 min on 8 vCPUs (Intel Xeon).", "Together these used 76 vCPU-minutes."]}}